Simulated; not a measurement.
{"formula": "LiTa3O8", "space_group": "C2/c", "property": "point defect", "of": {"defect": "interstitial H"}, "method": {"name": "r²SCAN supercell at one k-point, searched from several starting structures in PBEsol, corrected for its size, and set against HSE06's band edges", "program": "VASP 6.6.1, with our DFT code for the band edges and the permittivity, and pydefect 0.10.1 for the correction"}, "notes": ["Charges from +1 to −1 were calculated, in a supercell of 96 atoms whose images lie 10.1 Å apart. There, at one mean-value k-point, away from Γ, VASP relaxed eleven defect structures with PBEsol, and then, with r²SCAN, the best at each charge that the defect held. A relaxation stops, often at its first step in the second functional, once it is predicted to gain under 4 meV more in the first or 8 meV in the second, and that gain is counted. One that runs out of steps may have up to 50 meV left. The size correction (after Kumagai and Oba) uses a static permittivity of 24 to 30 by axis.", "Only its likeliest places were calculated, so a lower one may have been missed. Only the nearest neighbours are listed, so longer bonds may be left out. In such a compound of Ta, HSE06's gap may be too wide as well as too narrow, and the levels' depths err with it. The edges' error also passes into the formation energies of charged states, and of those with a shallow or localised carrier.", "The remaining notes are on the crystal's structure and ground state.", "In a wide-gap oxide of Ti, V, Nb, Ta, Mo or W, the gap in r²SCAN is typically 0 to 15% below the measured edge of absorption, by our tests."], "caution": "Some of these results are doubtful; see the notes after them.", "values": {"host_band_gap_eV": 4.94, "stable_charges": null, "transition_levels": [{"charges": "+1/0", "above_valence_band_eV": null, "below_conduction_band_eV": null}, {"charges": "0/-1", "above_valence_band_eV": null, "below_conduction_band_eV": null}], "formation_energy_with_fermi_level_at_valence_band_top_eV": {"+1": -2.76, "0": null, "-1": 6.73}, "formation_energy_with_fermi_level_in_mid_gap_eV": -0.29, "growth_for_these_energies": {"favours_the_defect": "most", "chemical_potentials_from_elements_at_0_K_eV": {"H": -0.71}, "in_equilibrium_with": ["H₂ gas at 1000 K and 1 bar"]}, "unpaired_electrons": {"+1": 0, "0": 1, "-1": 0}}, "structure": {"cell": {"a": 9.429, "b": 11.566, "c": 5.045, "beta": 90.94}, "sites": [["Li", "4e", 0, 0.1572, 0.25], ["Ta", "4e", 0, 0.6692, 0.25], ["Ta", "8f", 0.2406, 0.0868, 0.7463], ["O", "8f", 0.1166, 0.3219, 0.0754], ["O", "8f", 0.1167, 0.1969, 0.6048], ["O", "8f", 0.1325, 0.4365, 0.5817], ["O", "8f", 0.1461, 0.0491, 0.064]], "relaxed_in": "r²SCAN", "starting_structure": "a measured one from the Crystallography Open Database"}, "ground_state": {"method": "r²SCAN", "program": "our DFT code", "energy_above_hull_meV_per_atom": 0, "magnetic_order": "none"}, "notes_on_the_results": {"notes": ["Aligned by the mean electrostatic potential, HSE06's valence-band top lies 0.70 eV below r²SCAN's, and its conduction-band bottom 0.33 eV above r²SCAN's, whose gap is 3.91 eV with the supercell's settings. These values leave out spin–orbit coupling, which narrows the ground state's gap by 0.03 eV. Unless it is said below, a deep level stays put while those edges move, so its depth changes by that edge's shift.", "The charges' crossing (+1/−1) lies 4.75 eV above the valence-band top.", "At a charge of +1, it has 1 O at 1.01 Å. At a charge of −1, it has 2 Ta at 1.73 to 1.89 Å and 2 O at 1.84 to 2.01 Å. At a charge of 0 the defect has the localised electron. 30% of its orbital is on one Ta, with 35% in all on three more Ta, up to 5.6 Å away. The first Ta's 6 bonds to O, of 1.95 to 2.03 Å, change by between −0.02 and +0.04 Å.", "The following capture's numbers are only for information, and aren't settled, since the energy of one of its two charges isn't. At a charge of 0 the defect can capture a hole from the valence-band top, which frees 4.61 eV. The atoms then move, by 1.2 amu^½ Å in mass-weighted distance, and give 0.39 eV to phonons, so the emission peaks at 4.22 eV. Of that relaxation, 0.26 eV is the correction for the cell's size, mostly for the ions' polarisation beyond it. The motion and its forces are only those within the cell. By the forces that set off that motion, the phonons' mean energy is 84 meV, and so the Huang–Rhys factor is 4.6. That makes the band 0.43 eV wide at half its height in the cold, and 0.44 eV at 300 K. The two states' parabolas cross 11.4 eV up, which is the classical barrier to capture without light. Any error in HSE06's gap passes into these energies.", "At a charge of 0 the electron is loosely trapped. In our tests such ones came out up to 1.1 eV deeper than in HSE06, so that charge's energy and levels aren't settled.", "These numbers aren't settled, and are only for information. The charges that came out stable are +1, 0 and −1. With the Fermi level at the valence-band top, the formation energy came out at 1.85 eV at a charge of 0. A localised carrier's energy is from an orbital of the distorted cell without it, and moves with its band edge from r²SCAN to HSE06. Counted from the valence-band top, the runs put the level (+1/0) at 4.61 eV and the level (0/−1) at 4.88 eV.", "H₂ is taken as no richer than at 1000 K and 1 bar, and all else is at 0 K. Steam and hydrogen's other gaseous compounds are counted only as solids at 0 K, so in a crystal that hydrogen reduces easily the true formation energy is higher. With the Fermi level less than 2.76 eV above the valence-band top its energy is below zero, so it would form until it had pushed the Fermi level back.", "The remaining notes are on the crystal's structure and ground state.", "The crystal's relaxation moved far from the starting structure."], "on_the_method": {"known_error": "This sort of defect wasn't checked systematically, but donors' levels deeper than 0.1 eV were 0.4 eV from measured ones on average, and anion vacancies' 0.6 eV; formation energies were 0.5 eV off for Schottky and Frenkel pairs, nearly all in halides, and a like calculation of neutral oxygen vacancies was 0.8 eV off."}}, "run_times": {"this_property": ["Our DFT code, r²SCAN single point (24 atoms, 36 k-points): 11 s on 4 vCPUs (AMD EPYC).", "Our DFT code, HSE06 single point with band energies (24 atoms, 24 k-points, bands at 3 k-points): 90 s on 16 vCPUs (AMD EPYC).", "Our DFT code, r²SCAN single point with band energies (24 atoms, 90 k-points, bands at 4 k-points): 9 s on 16 vCPUs (AMD EPYC).", "Our DFT code, r²SCAN DFPT Γ-point phonons, permittivity and Born charges with their ground state (24 atoms, 36 k-points, further k-points of its own for the field's response): 46 s on 16 vCPUs (AMD EPYC).", "pydefect, finite-size charge corrections, 18 runs: 2 to 4 s each on 4 vCPUs, summing to 47 s.", "Its runs, timed or not, include those on the perfect crystal, and any on an element, but not those behind its hull of competing phases."]}}